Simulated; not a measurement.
{"stack_from_the_bottom_up": "Rh(111) | 4 atomic planes of Ru(0001) | Rh(111)", "subject": "The electrical resistance and the adhesion of a thin crystalline layer between two conductors, as at the floor of a via in a chip's wiring.", "series": ["Conductors on both sides of 4 atomic planes of Ru(0001) (what changes is the conductor, and with it the match of the lattices)", "Films of Ru(0001) between two crystals of Rh(111) (what changes is the film's thickness)", "Liners between two crystals of Rh(111) (what changes is the liner, which is one sheet, a film of about 1 nm, or a few such films)"], "method": {"structure": "Plane-wave PAW r²SCAN in our DFT code, at 0 K, with a smooth cutoff centred on 450 eV and no spin–orbit coupling. The slab has 56 atoms and 25 Å², with vacuum beyond it and a dipole correction. Its crystals share one plane lattice, at which each bulk was relaxed along the normal. Each lead's outer planes keep that bulk's spacing, and the upper ones move as one block. The rest was relaxed with 28 k-points in the plane and 0.2 eV of Gaussian smearing, without spin.", "search": "The learned potentials PET-MAD-XS and PET-MAD proposed forms, in 360 relaxations and short anneals. Those varied each crystal's translation and twin, and the number of each lead's atoms at its face (by whole formula units), which come from or go to its bulk. 2 of 2 independent searches ended within 0.01 J/m² of PET-MAD's lowest. r²SCAN relaxed 6 forms, and the lowest that kept both leads' crystals whole is given. The faces, their terminations and orientation, and the repeat were chosen, and not searched. The interfaces were kept sharp, so mixing and reaction weren't tried.", "resistance": "Landauer transmission at zero bias between two semi-infinite perfect crystals, from plane-wave PAW DFT in our DFT code, in r²SCAN, PBEsol and LAK (the meta-GGA of Lebeda, Aschebrock and Kümmel), all on one structure. The junction's potential comes from a slab of 96 atoms, with about 15 Å or more of each crystal, k-points that span 38 Å or more, a Gaussian smearing of 0.1 eV and no search for lower electronic states. Each crystal's potential comes from a bulk run of its own. The plane waves fade out smoothly around 450 eV in r²SCAN, 360 eV in PBEsol and 570 eV in LAK. The conductance per area, G, is averaged over the electrons' energies at 300 K, with the atoms at rest, and is summed over 1,070 inequivalent k-points in r²SCAN, which the program refined. With G₁ and G₂ the perfect crystals' ballistic conductances, the specific resistance is 1/G − (1/G₁ + 1/G₂)/2, a formula that takes the arriving electrons' directions to be randomised. 1 fΩ m² is 10⁻¹⁵ Ω m².", "adhesion": "The work of adhesion parts two materials. A bare lead is left with a perfect, pure face, for which any atoms come from or go to its bulk, and a film stays on its other side. The stack has the same layers from both ends, so only its upper side was parted. Each half keeps the stack's plane lattice, and was shaken and relaxed by r²SCAN, with no search for reconstructions. The energies are single points with 66 k-points and 0.15 eV of smearing, extrapolated to none, each with a search for lower electronic states, which tries other magnetic orders in r²SCAN only. PBEsol and RPBE use r²SCAN's structures, scaled evenly to their own mean volume of the two leads."}, "checks_and_errors": {"resistance": "This method missed its lab check. On sharp joins of 27 pairs of elemental metals, the main method differed from the resistances measured in cold, mostly sputtered multilayers by a factor of 1.8 on average, with 16 too high, and several off by over threefold. A magnet counted by a quarter of the sum of its two spins' resistances. Without the 4 pairs that mix most in those samples the mean factor was 1.6. Where two pairs' measurements differ by over 75%, it ordered them rightly 83% of the time. Through a layer of h-BN it was many orders of magnitude under the one measurement, whose transferred sheet may not have been in clean contact. We found no usable measurement for a conducting liner, a residue or a compound's join. As a second code, SIESTA with TBtrans repeated 88 of our smaller junctions in PBEsol, on the same structures and by the same formula. Of those, 53 had a liner or residue, and 81 were drawn at random. It gave no result on 2 more. It hadn't finished 2 more. Our DFT code's whole resistance differed from SIESTA's by a median 1.9%, and by at most 17%.", "adhesion": "Works of adhesion missed our lab check, on 12 similar pairs, nearly all with Cu. Clean cells at 0 K differed from the measurements, most of which were made hot, by 99% of their size on average (10 too high).", "our_tests_of_these_stacks": "In 12 stacks, longer leads with refined k-points moved the resistance by under 4%, but by 9% through graphene. In eight, denser k-points moved the work by under 1%. Relaxing 4 Å more of each lead moved the work by up to 3%, and the resistance by up to 4% in six joins and by 5, 9 and 21% through three crystalline films. In 11 such stacks drawn at random, a search of twice the effort from another seed found a form over 0.01 J/m² lower once, by 0.08 J/m². The match matters more: Mo(001) | TiN(001) | Mo(001) had about three times the resistance and twice the adhesion with Mo[100] along TiN[110], atom for atom, as with their cube axes aligned, at 8:9 cells.", "limits": "The film has no vacancies or grain boundaries, and its atoms are at rest, so it lacks a real film's own resistivity, and its resistance needn't rise with its thickness. A real liner is often amorphous, off its formula or oxidised. A small repeat has no widely spaced misfit dislocations, and fixes the crystals' orientation and strain."}, "layers_in_r²SCAN": {"lower Rh": {"crystal": "fcc", "surface_cells": 4, "principal_strains_in_the_plane_percent": [0.2, 0.2], "strain_along_the_normal_percent": -0.1}, "Ru": {"crystal": "hcp", "surface_cells": 4, "principal_strains_in_the_plane_percent": [-0.4, -0.4], "height_from_its_lowest_atom_to_its_highest_A": 6.36, "mean_and_largest_distance_of_an_atom_from_its_crystal's_site_A": [0.01, 0.02], "least_angle_between_its_closest_rows_and_those_of_the_crystal_below_deg": 0}, "upper Rh": {"crystal": "fcc", "surface_cells": 4, "principal_strains_in_the_plane_percent": [0.2, 0.2], "strain_along_the_normal_percent": -0.1, "least_angle_between_its_closest_rows_and_those_of_the_crystal_below_deg": 0, "orientation": "the lower lead's, turned by 180° about the normal"}, "atoms_added_to_the_lower_and_the_upper_lead's_perfect_face": [0, 0]}, "resistance": {"by_method": {"r²SCAN": {"specific_resistance_fOhm_m2": 0.483, "conductance_per_fOhm_m2": 1.069, "perfect_crystal's_ballistic_conductance_per_fOhm_m2": 2.21, "percent_of_channels_reflected": 51.6, "program's_estimate_of_the_k_sum's_error_in_the_conductance_percent": 0.7}, "PBEsol": {"specific_resistance_fOhm_m2": 0.477, "conductance_per_fOhm_m2": 1.072, "perfect_crystal's_ballistic_conductance_per_fOhm_m2": 2.19, "percent_of_channels_reflected": 51.2, "program's_estimate_of_the_k_sum's_error_in_the_conductance_percent": 0.7}, "LAK": {"specific_resistance_fOhm_m2": 0.491, "conductance_per_fOhm_m2": 1.064, "perfect_crystal's_ballistic_conductance_per_fOhm_m2": 2.23, "percent_of_channels_reflected": 52.2, "program's_estimate_of_the_k_sum's_error_in_the_conductance_percent": 0.7}}, "range_across_methods_as_percent_of_their_mean": 2.8, "what_it_adds_to_a_via_of_10_by_10_nm_in_r²SCAN_ohm": 4.83}, "adhesion": {"Ru | upper Rh": {"work_of_adhesion_J_m2": {"r²SCAN": 5.09, "PBEsol": 5.49, "RPBE": 4.25}, "work_functions_of_the_parted_faces_in_r²SCAN_eV": {"lower half": 5.04, "upper half": 5.13}}}, "other_low_forms": [{"upper_lead's_orientation": "turned by 180° about the normal from the given form's", "r²SCAN_energy_over_the_given_form_J_m2": 0.021, "r²SCAN_specific_resistance_fOhm_m2": 0.461}], "with_copper_for_comparison": {"Cu(111) | 4 atomic planes of Ru(0001) | Cu(111)": {"specific_resistance_fOhm_m2": {"r²SCAN": 1.09, "PBEsol": 1.11, "LAK": 1.06}, "work_of_adhesion_J_m2": {"r²SCAN": 3.29, "PBEsol": 3.53, "RPBE": 2.54}}}, "bonds_and_charges_in_r²SCAN": {"lower Rh | Ru": {"spacing_of_the_two_first_layers_A": 2.16, "their_ranges_of_heights_A": [0.0, 0.0], "pairs_of_the_two_materials": {"Rh-Ru": {"shortest_A": 2.66, "within_3.44_A": {"per_nm2": 47.8, "mean_A": 2.66}}}, "atoms_at_the_interface": {"lower Rh": {"Rh": {"atoms": 4, "mean_bader_charge_e": -0.07, "mean_hirshfeld_moment_muB": -0.01}}, "Ru": {"Ru": {"atoms": 4, "mean_bader_charge_e": 0.07, "mean_hirshfeld_moment_muB": 0.0}}}}, "Ru | upper Rh": {"spacing_of_the_two_first_layers_A": 2.16, "their_ranges_of_heights_A": [0.0, 0.0], "pairs_of_the_two_materials": {"Ru-Rh": {"shortest_A": 2.66, "within_3.44_A": {"per_nm2": 47.8, "mean_A": 2.66}}}, "atoms_at_the_interface": {"Ru": {"Ru": {"atoms": 4, "mean_bader_charge_e": 0.06, "mean_hirshfeld_moment_muB": 0.01}}, "upper Rh": {"Rh": {"atoms": 4, "mean_bader_charge_e": -0.06, "mean_hirshfeld_moment_muB": 0.0}}}}, "the leads' deeper relaxed planes": {"lower Rh": {"Rh": {"atoms": 8, "mean_bader_charge_e": 0.0, "mean_hirshfeld_moment_muB": -0.06}}, "upper Rh": {"Rh": {"atoms": 8, "mean_bader_charge_e": -0.01, "mean_hirshfeld_moment_muB": -0.06}}}, "net_bader_charge_e_per_nm2": {"lower Rh": -1.3, "Ru": 2.5, "upper Rh": -1.2}}, "notes": ["r²SCAN found moments of up to 0.4 μB in the stack, 0.3 μB in the lower half and 0.4 μB in the upper half, counting the slab's far faces. The other methods' single points lost them, so those moments may be an artefact of r²SCAN."], "structure": {"about": "The relaxed slab. Its first 8 atoms and its next 8 are perfect crystal, which the lower and the upper lead continue.", "cell_A": [[5.3861, 0.0, 0.0], [-2.693, 4.6645, 0.0], [0.0, 0.0, 42.0]], "atoms_A": [["Rh", 0.0, 3.11, 8.692], ["Rh", 1.347, 0.777, 8.692], ["Rh", 2.693, 3.11, 8.692], ["Rh", 4.04, 0.777, 8.692], ["Rh", -1.347, 3.887, 6.5], ["Rh", 0.0, 1.555, 6.5], ["Rh", 1.347, 3.887, 6.5], ["Rh", 2.693, 1.555, 6.5], ["Rh", 1.35, 3.88, 32.554], ["Rh", 2.697, 1.548, 32.554], ["Rh", -1.343, 3.88, 32.554], ["Rh", 0.004, 1.548, 32.554], ["Rh", 0.004, 4.658, 34.746], ["Rh", 1.35, 2.325, 34.746], ["Rh", -2.689, 4.658, 34.746], ["Rh", -1.343, 2.325, 34.746], ["Rh", 4.04, 0.782, 15.277], ["Rh", 2.693, 3.114, 15.277], ["Rh", 1.346, 0.782, 15.277], ["Rh", 0.0, 3.114, 15.277], ["Rh", 2.693, 1.557, 13.061], ["Rh", 1.346, 3.889, 13.061], ["Rh", 0.0, 1.557, 13.061], ["Rh", -1.347, 3.889, 13.061], ["Rh", 1.348, 2.334, 10.86], ["Rh", 2.694, 0.002, 10.86], ["Rh", -1.345, 2.334, 10.86], ["Rh", 0.001, 0.002, 10.86], ["Ru", -1.346, 3.892, 17.437], ["Ru", 1.347, 3.892, 17.437], ["Ru", 2.693, 1.56, 17.437], ["Ru", 0.0, 1.56, 17.437], ["Ru", 2.694, 3.114, 19.545], ["Ru", 0.001, 3.114, 19.545], ["Ru", 1.348, 0.782, 19.545], ["Ru", 4.041, 0.782, 19.545], ["Ru", -1.345, 3.889, 21.685], ["Ru", 1.348, 3.889, 21.685], ["Ru", 2.694, 1.557, 21.685], ["Ru", 0.001, 1.557, 21.685], ["Ru", 2.696, 3.11, 23.799], ["Ru", 0.003, 3.11, 23.799], ["Ru", 1.349, 0.778, 23.799], ["Ru", 4.042, 0.778, 23.799], ["Rh", 0.003, 1.554, 25.959], ["Rh", -1.343, 3.886, 25.959], ["Rh", 2.696, 1.554, 25.959], ["Rh", 1.35, 3.886, 25.959], ["Rh", -1.342, 2.329, 28.188], ["Rh", 0.004, -0.003, 28.188], ["Rh", 1.351, 2.329, 28.188], ["Rh", 2.697, -0.003, 28.188], ["Rh", 2.7, 3.105, 30.388], ["Rh", 4.046, 0.773, 30.388], ["Rh", 0.007, 3.105, 30.388], ["Rh", 1.353, 0.773, 30.388]]}, "run_times": ["r²SCAN relaxation of a bulk crystal, in our DFT code, 2 runs (1 to 2 atoms): 4 to 7 s each on 8 vCPUs (AMD EPYC).", "r²SCAN relaxation of the bulk crystals on their common plane lattice, in our DFT code (1 atoms): 14 s on 16 vCPUs (AMD EPYC).", "search for the stack's forms with the learned potentials PET-MAD-XS and PET-MAD, 2 runs (56 atoms): 147 to 166 s each on 16 vCPUs (AMD EPYC, Intel Xeon).", "r²SCAN relaxation of the stack, in our DFT code, 6 runs (56 atoms): 14 to 19 s each on one H200.", "r²SCAN single point, in our DFT code, 2 runs (56 atoms): 60 to 65 s each on one H200.", "r²SCAN relaxation of one of the parted halves, in our DFT code, 2 runs (20 to 36 atoms): 20 to 45 s each on 16 vCPUs (AMD EPYC).", "r²SCAN single point, in our DFT code, 2 runs (20 to 36 atoms): 343 to 509 s each on 16 vCPUs (AMD EPYC).", "PBEsol relaxation of a bulk crystal, in our DFT code (1 atoms): 9 s on 8 vCPUs (AMD EPYC).", "PBEsol single point, in our DFT code, 2 runs (36 to 56 atoms): 12 to 17 s each on one H200.", "RPBE relaxation of a bulk crystal, in our DFT code (1 atoms): 6 s on 8 vCPUs (AMD EPYC).", "RPBE single point, in our DFT code, 2 runs (36 to 56 atoms): 15 to 34 s each on one H200.", "PBEsol single point, in our DFT code (20 atoms): 60 s on 16 vCPUs (AMD EPYC).", "RPBE single point, in our DFT code (20 atoms): 92 s on 16 vCPUs (AMD EPYC).", "r²SCAN transmission in our DFT code, 4 runs (96 atoms): 37 to 94 s each on one H200.", "PBEsol transmission in our DFT code, 2 runs (96 atoms): 36 to 96 s each on one H200.", "LAK transmission in our DFT code, 2 runs (96 atoms): 50 to 117 s each on one H200."]}